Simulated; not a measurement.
{"formula": "Al2BiSb", "space_group": "I-42d", "property": "point defect", "of": {"defect": "C on Bi's site"}, "method": {"name": "r²SCAN+rVV10 supercell at one k-point, searched from several starting structures in PBEsol, corrected for its size, and set against HSE06's band edges", "program": "VASP 6.6.1, with our DFT code for the band edges and the permittivity, and pydefect 0.10.1 for the correction", "known_error": "Twenty-four acceptors' levels were 0.26 eV from measured ones on average, and mostly too deep; formation energies were 0.5 eV off for Schottky and Frenkel pairs, nearly all in halides, and a like calculation of neutral oxygen vacancies was 0.8 eV off."}, "notes": ["Charges from +1 to −1 were calculated, in a supercell of 48 atoms whose images lie 11.7 Å apart. There, at one mean-value k-point, away from Γ, VASP relaxed eight defect structures with PBEsol, and then, with r²SCAN+rVV10, the best at each charge that the defect held. A relaxation stops, often at its first step in the second functional, once it is predicted to gain under 4 meV more in the first or 8 meV in the second, and that gain is counted. One that runs out of steps may have up to 50 meV left. The size correction (after Kumagai and Oba) uses a static permittivity of 13.4.", "Only the nearest neighbours are listed, so longer bonds may be left out.", "The remaining notes are on the crystal's structure and ground state.", "The ground state's two gaps alone don't show whether spin–orbit coupling has inverted the bands.", "Without spin–orbit coupling, the gap in r²SCAN+rVV10 of a compound of Pb, Bi or Po can be far wider than the real one, as it is in PbTe and Bi₂Te₃.", "With spin–orbit coupling a gap in r²SCAN+rVV10 is usually too narrow, unless the bands are inverted, so it needn't be nearer the real one than the gap without."], "values": {"host_band_gap_eV": 1.26, "stable_charges": [0, -1], "transition_levels": [{"charges": "0/-1", "above_valence_band_eV": 0.03, "below_conduction_band_eV": 1.24, "kind": "shallow acceptor"}], "formation_energy_with_fermi_level_at_valence_band_top_eV": {"0": 2.25, "-1": 2.28}, "formation_energy_with_fermi_level_in_mid_gap_eV": 1.65, "growth_for_these_energies": {"favours_the_defect": "most", "chemical_potentials_from_elements_at_0_K_eV": {"C": -0.53, "Bi": 0.0}, "in_equilibrium_with": ["the phases into which the crystal would decompose, in its place", "elemental Al", "elemental Bi", "solid Al₄C₃ from the Materials Project"]}}, "structure": {"cell": {"a": 6.247, "c": 12.489}, "sites": [["Al", "8d", 0.2591, 0.25, 0.125], ["Bi", "4a", 0, 0, 0], ["Sb", "4b", 0, 0, 0.5]], "relaxed_in": "r²SCAN+rVV10", "starting_structure": "a calculated one from the Alexandria database"}, "ground_state": {"method": "r²SCAN+rVV10", "program": "our DFT code", "energy_above_hull_meV_per_atom": 14, "magnetic_order": "none"}, "notes_on_the_results": {"notes": ["Aligned by the mean electrostatic potential, HSE06's valence-band top lies 0.19 eV below r²SCAN+rVV10's, and its conduction-band bottom 0.01 eV below r²SCAN+rVV10's, whose gap is 1.08 eV with the supercell's settings. These values leave out spin–orbit coupling, which narrows the ground state's gap by 0.39 eV. Unless it is said below, a deep level stays put while those edges move, so its depth changes by that edge's shift.", "The level (0/−1) is shallow: no deeper state of its hole was found by a search that began in PBEsol, and a hydrogen-like model with a calculated band mass of 0.38 free-electron masses binds it by roughly 0.029 eV.", "At a charge of −1, it has 4 Al at 2.04 Å, where Bi had 4 Al at 2.74 Å, and 4 Al atoms have moved 0.7 Å towards the defect's site.", "These energies put the crystal 14 meV per atom above its competing phases of other formulas, which is within the functional's error, so it is taken as level with them, which narrows the chemical potentials' range or fixes them."]}, "run_times": {"this_property": ["Our DFT code, r²SCAN single point, 2 runs (8 atoms): 5 s (36 k-points) and 8 s (147 k-points) on 4 vCPUs (AMD EPYC).", "Our DFT code, r²SCAN single point with band energies, 2 runs (8 atoms, 36 k-points): 6 s (bands at 14 k-points) and 10 s (bands at 49 k-points) on 4 vCPUs (AMD EPYC).", "Our DFT code, HSE06 single point with band energies (8 atoms, 75 k-points, bands at 3 k-points): 60 s on 16 vCPUs (AMD EPYC).", "Our DFT code, r²SCAN single point with band energies (8 atoms, 75 k-points, bands at 4 k-points): 6 s on 4 vCPUs (AMD EPYC).", "Our DFT code, r²SCAN DFPT Γ-point phonons, permittivity and Born charges with their ground state (8 atoms, 5×5×5 k-mesh, 9×9×9 k-mesh for the density and further k-points of its own for the field's response): 75 s on 16 vCPUs (AMD EPYC).", "pydefect, finite-size charge corrections, 7 runs: 2 to 4 s each on 4 vCPUs, summing to 22 s.", "Its runs, timed or not, include those on the perfect crystal, and any on an element, but not those behind its hull of competing phases."]}}